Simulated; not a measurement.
{"formula": "CsNpCl6", "space_group": "R-3m", "property": "magnetic ground state among collinear orders", "method": {"name": "r²SCAN+U (U = 1 eV on Np)", "program": "dft", "known_error": "Our tests don't give its error for the magnetic order of a compound of Np or Pu, and it can choose the wrong order, or give one to a crystal that really has none."}, "notes": ["The moments are spins alone, and a site's is that within a sphere whose radius is about 0.4 of its atom's shortest bond.", "The values with spin–orbit coupling rest on a further run, with no atom moved and the spins started along c. All the others leave it out. A small change in an actinide's spin doesn't show that the coupling matters little.", "The moments on neptunium are the spins alone, without the orbital moment, which opposes the spin and is usually as large or larger. The real moments on neptunium, and their order, may be quite different, or they may vanish."], "caution": "Some of these results are doubtful; see the notes after them.", "structure": {"cell": {"a": 10.029, "c": 9.249}, "sites": [["Cs", "3a", 0, 0, 0], ["Np", "3b", 0, 0, 0.5], ["Cl", "18h", 0.1178, 0.8822, 0.66]], "relaxed_in": "r²SCAN+U (U = 1 eV on Np)", "starting_structure": "a calculated one from the Alexandria database"}, "values": {"magnetic_order": "antiferromagnetic", "kind_of_order_is_decided_in_this_method": true, "net_moment_μB_per_formula_unit": 0.0, "site_moments_μB": {"Np": [2.21, -2.21], "Cl": [0.06, -0.06]}, "with_spin_orbit": {"sizes_of_spin_moments_μB": {"Np": 2.04}}, "without_it_on_the_same_k_points": {"sizes_of_spin_moments_μB": {"Np": 2.21}}, "list_of_orders": [{"order": "the ground state's order (spins opposed in half of the Np–Np pairs at 6.54 Å and all at 6.60 Å)", "energy_meV_per_magnetic_atom": -1.0}, {"order": "spins opposed in half of the Np–Np pairs at 6.54 Å and none at 6.60 Å", "energy_meV_per_magnetic_atom": -1.0}, {"order": "spins opposed in all of the Np–Np pairs at 6.54 Å and none at 6.60 Å", "energy_meV_per_magnetic_atom": -0.7}, {"order": "spins opposed in none of the Np–Np pairs at 6.54 Å and all at 6.60 Å", "energy_meV_per_magnetic_atom": -0.5}, {"order": "parallel spins", "energy_meV_per_magnetic_atom": 0}]}, "ground_state": {"method": "r²SCAN+U", "program": "dft", "energy_above_hull_meV_per_atom": 17}, "notes_on_the_results": {"notes": ["By their coarse meshes of k-points, the list's energies can be several meV off.", "Spins are opposed in 2/3 of the Np–Np pairs at 6.56 Å and in 2/3 at 8.46 Å. The spins form alternating (110) layers, 5.0 Å apart. With its spins parallel, the net moment is 2.00 μB per formula unit, which counts the spin outside the spheres too.", "This is the lowest state found from seven collinear starts. The list's distances and energies, per Np, are from rougher runs with fewer k-points, on the structure relaxed from parallel spins. With the full k-points, and relaxed only where that promised a gain, this state lies 1.0 meV per Np below parallel spins. Relaxing this order promised next to no gain, so its structure is the one to which the parallel start relaxed. The list leaves out further states, from −0.1 up.", "An order of the f orbitals strains the crystal by up to 0.7% and shifts atoms by up to 0.01 Å, which is averaged out in the structure that is given.", "The electrons with a U may settle in several states, and this is the lowest that a search found in this cell. The orbitals with a U have less symmetry than the starting structure, and the atoms were free to follow. A run that starts from free atoms' orbitals, with high parallel spins, ends instead in a metal. That lies 59 meV per atom above the lowest state that a search of the orbitals finds, with both on a starting guess that a learned potential had relaxed and DFT hadn't."]}}